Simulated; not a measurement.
{"reaction": "[Zn(H₂O)₆]²⁺ + H₂PO₂⁻ ⇌ [Zn(H₂PO₂)(H₂O)₅]⁺ + H₂O", "what": "Binding of H₂PO₂⁻, to give Zn(II) with 1 × hypophosphite, at a net charge of +1", "ligand": {"name": "hypophosphite", "as_a_neutral_molecule": "H₃PO₂", "SMILES_without_its_movable_protons,_and_with_its_donors_numbered": "[O-:1][PH2]=[O:2]"}, "about": "An equilibrium in water at 25 °C and infinite dilution, of the sort that decides what wet etches, cleans and polishes dissolve and keep in solution. A complex here has one central atom, and is given in its lowest form found, with whatever number of bound waters that has. Ions and ligands are crossed to fill series, so many of these species would really precipitate, polymerise or react further, or form too slowly to be seen, and none of that is considered.", "series": ["Binding of H₂PO₂⁻, to give M(II) with 1 × hypophosphite, at a net charge of +1", "Binding of L, with a charge of −1, to give Zn(II) with 1 × L, at a net charge of +1", "Binding of H₂PO₂⁻, to give Zn(II) with n × hypophosphite, at a net charge of +2 − n"], "method": {"solvent": "There are two models of the water, both inside a continuum. The fuller one gives each solute 12 explicit outer waters, beyond any that are bound to its centre. The other has no outer waters. The continuum has no hydrogen bonds, and hydrates small or highly charged ions too weakly, so without outer waters a reaction that neutralises charge is often too favourable by many powers of ten.", "structures": "The learned potential OrbMol-v2, with a cheap continuum and corrections from DFT, searched the number of bound waters, the donors, the protons' places, the shape and the conformation. The lowest forms were then relaxed in B3LYP-D4 by PySCF, in C-PCM water with SMD's radii, with def2-SVP on H to F, def2-TZVP on heavier atoms (less the main groups' f functions), and diffuse functions on N, chalcogens and halogens. They were ranked by their free energy in ωB97M-V, the main method, less 8 kJ/mol for each bound water, which is our estimate of its gain from outer waters. The lowest was given outer waters, as were any close second and any likely form with one or two more bound waters, which may last only among outer ones. The lowest of those was then taken, by that method and the potential's vibrations, or by DFT's own where those were in doubt. It's used in every method. The model with no outer waters uses the form from which that cluster was begun, which needn't be its own lowest. Except under its clusters, a species is described below as it is with no outer waters.", "outer_waters": "The learned potential searched about 250 arrangements of the outer waters on that form, and B3LYP-D4 relaxed the whole of the likeliest cluster in which the solute keeps its protons and ligands. Its vibrations are from one-sided differences of DFT's forces, less the potential's estimate of their anharmonic error. A solute X has the chemical potential of X(H₂O)₁₂, less that of (H₂O)₁₂ at a twelfth of the liquid's concentration. One minimum so stands for the liquid's many arrangements. Bound waters may come off as it relaxes, which leaves more than 12 outer ones, and those further ones are subtracted at water's own chemical potential. The solute's conformation isn't searched again among the waters, so it may keep an inner hydrogen bond that they would really open. A free ligand, or an ion with only water's ligands, usually has the mean of two or three independent searches. Any CCSD(T) value with outer waters is ωB97M-V's, plus what CCSD(T) changes in the reaction without them, in which each proton is for this counted as H₃O⁺ less H₂O. There is none if a species has another form among the waters.", "free_energies": "All methods share the terms for nuclear motion: a rigid rotor with B3LYP-D4's unscaled harmonic vibrations, from differences of its forces, with Grimme's free-rotor entropy for modes under about 100 cm⁻¹. Small imaginary wavenumbers, which waters' nearly free turns often give, count as real. The terms include the spin's multiplicity and the symmetry number, which for a complex and its clusters is that of its donors on the nearest ideal polyhedron, halved if it's chiral and its ligand isn't. A linear complex has the whole molecule's, if that is larger. Other forms, conformers and orbital degeneracy aren't counted. Solutes are at 1 mol/L, and water is the pure liquid.", "energies": "Final energies are single points by PySCF, in the def2-TZVPD basis with density fitting, in SMD's continuum of water at 25 °C, with SMD18's radii for Br and I and at least 2 Å for each metal. Elements past Kr have def2's scalar-relativistic core potentials, and there is no other relativity, no spin–orbit coupling and no counterpoise correction. The second continuum is C-PCM, with 1.2 times the van der Waals radii (1.32 Å for H, and at least 2.4 Å for metals) and no surface tensions. The values in a vacuum are on the same structures. There most ions with two or more negative charges don't bind their last electrons, which only the basis holds in. CCSD(T) is a composite estimate of its basis limit in a vacuum, with ωB97M-V's solvation energy added: Hartree–Fock in quadruple zeta, MP2's correlation extrapolated from triple and quadruple zeta (both by PySCF), and Psi4's DLPNO-CCSD(T) less its local MP2 in triple zeta, with its normal cut-offs, but for a tight one on pairs and looser ones on triples. The bases are jun-cc-pV(n+d)Z for H, B to F and Al to Cl, cc-pwCVnZ for the d block, and aug-cc-pwCVnZ less its highest diffuse shell for the heavier p block, with core potentials from Cu on. The d block's outer cores and the heavier p block's d shells are correlated, and other cores are frozen. On 14 small reactions of ours, the local approximation was 0.014 eV (0.6% of their mean size) from canonical CCSD(T) on average, and at most 0.04 eV (3%), and bound every complex a little too weakly.", "water": "With outer waters, a water molecule's chemical potential is the step from (H₂O)₁₂ to (H₂O)₁₃, by the means of about 16 searches of each. Without them, it's that of one molecule in the continuum, at 55.34 mol/L.", "properties": "Charges, spins and Wiberg's bond orders are of ωB97M-V's orbitals in SMD, in intrinsic atomic orbitals that are built on the free atoms' Hartree–Fock orbitals. The frontier levels are that calculation's too, where the lowest empty one is often a diffuse state, and the dipole is about the centre of mass.", "tests": "Of 464 species that were searched again with twice the starts, 13 came out over 14 kJ/mol lower with outer waters, which is 2.5 powers of ten in a constant, and 13 as much higher. The largest fall was 25 kJ/mol. Of 925 searches of outer waters on ions that had several, 1 ended over 25 kJ/mol above their middle one, or the lower of two. Such a stray is left out, but wouldn't be noticed in a complex with a ligand, which nearly always has only one. In 189 reactions with no outer waters, ωB97M-V/def2-QZVPPD was 2.9 kJ/mol from the main method on average (4.2% of their free energies' mean size). In 189 reactions with no outer waters, ωB97M-V by Psi4 was 0.9 kJ/mol from the main method on average (1.3% of their free energies' mean size).", "runs": "The runs below include those on rival forms, whose warnings needn't apply to the forms that are used."}, "results": [{"model": "with 12 outer waters", "equation": "[Zn(H₂O)₆]²⁺ + H₂PO₂⁻ ⇌ [Zn(H₂PO₂)(H₂O)₅]⁺ + H₂O", "known_error": "Against 553 binding constants that were measured, or follow from measured constants, ωB97M-V's values with 12 outer waters were 2.5 powers of ten off on average (50% of their mean size), with a mean error of +1.8. The other methods' average misses were: PBE0-D3(BJ) 3.3, r²SCAN-D4 2.9, CCSD(T) 2.5 (on 131). Between like-charged cases that differ only in the ion or the ligand, the 2741 changes were off by 67% of their measured mean size, and 92% of the 1754 of a power of ten or more had the right sign. Within one oxidation state, the 2708 changes were off by 67% of their measured mean size, and 92% of the 1736 of a power of ten or more had the right sign. The check of ωB97M-V, whose marks were 2 powers of ten, 50% and 85%, was missed. For the 270 with a ligand that we class, like this one, as binding by one donor, the mean error was +0.3, with a standard deviation of 1.9. For the 137 with this case's charges, the mean error was +1.3, with a standard deviation of 2.0. For the 45 with this ion, the mean error was +2.7, with a standard deviation of 2.1. Too few have this ligand to give an error for those.", "scatter": "Independent searches of one solute's outer waters scatter by about 6 kJ/mol, which here is a standard deviation of about 1.3 in the value.", "log₁₀ K of binding": {"ωB97M-V": 1.4, "PBE0-D3(BJ)": 1.3, "r²SCAN-D4": 1.2, "CCSD(T)": 1.8}, "agreement": "The 4 methods agree in sign, and span 0.6, or 43% of ωB97M-V's value. They share the structures and the model of the water, whose errors aren't in that spread."}, {"model": "with no outer waters", "equation": "[Zn(H₂O)₆]²⁺ + H₂PO₂⁻ ⇌ [Zn(H₂PO₂)(H₂O)₅]⁺ + H₂O", "known_error": "Against 553 binding constants that were measured, or follow from measured constants, ωB97M-V's values with no outer waters were 9.3 powers of ten off on average (185% of their mean size), with a mean error of +9.3. The other methods' average misses were: PBE0-D3(BJ) 10.0, r²SCAN-D4 10.1, LC-ωPBE-D3(BJ) 10.4, CCSD(T) 9.1 (on 188). Between like-charged cases that differ only in the ion or the ligand, the 2741 changes were off by 121% of their measured mean size, and 93% of the 1754 of a power of ten or more had the right sign. Within one oxidation state, the 2708 changes were off by 120% of their measured mean size, and 93% of the 1736 of a power of ten or more had the right sign. The check of ωB97M-V, whose marks were 2 powers of ten, 50% and 85%, was missed. For the 270 with a ligand that we class, like this one, as binding by one donor, the mean error was +6.9, with a standard deviation of 5.1. For the 137 with this case's charges, the mean error was +7.7, with a standard deviation of 4.2. For the 45 with this ion, the mean error was +8.0, with a standard deviation of 5.3. Too few have this ligand to give an error for those.", "log₁₀ K of binding": {"ωB97M-V": 6.2, "PBE0-D3(BJ)": 6.5, "r²SCAN-D4": 6.6, "LC-ωPBE-D3(BJ)": 6.4, "CCSD(T)": 6.6}, "agreement": "The 5 methods agree in sign, and span 0.4, or 6% of ωB97M-V's value. They share the structures and the model of the water, whose errors aren't in that spread.", "in_another_continuum": {"ωB97M-V in C-PCM": 10.1}}], "free_energy's_parts_kJ_per_mol": {"ωB97M-V energy in a vacuum": -862.9, "ωB97M-V SMD solvation": 809.5, "B3LYP-D4 nuclear motion, with spin and symmetry": 18.2, "total with no outer waters": -35.3, "ωB97M-V change to the model with outer waters": 27.3, "total with 12 outer waters": -8.1}, "species": [{"species": "[Zn(H₂O)₆]²⁺", "spin": "singlet", "coordination_number": 6, "shape": "octahedral", "bonds_to_the_centre": [{"donor": "H₂O", "B3LYP-D4_lengths_Å": [2.12, 2.12, 2.121, 2.125, 2.128, 2.128], "ωB97M-V_bond_orders": [0.11, 0.11, 0.11, 0.11, 0.11, 0.11]}], "ωB97M-V_charges_e": {"Zn": 1.58, "H₂O, on average": 0.07}, "most_positive_proton": {"on": "O", "ωB97M-V_charge_e": 0.436, "B3LYP-D4_bond_length_Å": 0.971}, "ωB97M-V_levels_eV": {"highest filled": -12.048, "lowest empty": 0.319}, "ωB97M-V_dipole_D": 6.14, "ωB97M-V_SMD_solvation_energy_kJ_per_mol": -912.2, "CCSD_T1_diagnostic": 0.0096, "B3LYP-D4_zero_point_energy_kJ_per_mol": 382.4, "B3LYP-D4_symmetric_stretch_of_the_bonds_to_the_centre_cm⁻¹": 347, "symmetry_number": 24, "searched": {"relaxations by the learned potential": 264, "constitutions ranked by DFT": 9, "forms that DFT began to relax": 6}, "other_forms": [{"form": "[Zn(H₂O)₅]²⁺", "spin": "singlet", "shape": "trigonal bipyramidal", "donors": {"H₂O": 5}, "free_energy_above_it_with_no_outer_waters_kJ_per_mol": {"ωB97M-V": 15.4, "PBE0-D3(BJ)": 12.4, "r²SCAN-D4": 18.5, "LC-ωPBE-D3(BJ)": 10.0}}], "its_clusters_with_outer_waters": [{"hydrogen_bonds_given_to_the_outer_waters": 12, "hydrogen_bonds_taken_from_them": 5, "ωB97M-V_charge_on_them_e": 0.56, "B3LYP-D4_bonds_to_the_centre_Å": {"H₂O": [2.102, 2.126, 2.15, 2.161, 2.169, 2.171]}, "ωB97M-V_chemical_potential_less_that_with_no_outer_waters_kJ_per_mol": -14.2}, {"hydrogen_bonds_given_to_the_outer_waters": 12, "hydrogen_bonds_taken_from_them": 5, "ωB97M-V_charge_on_them_e": 0.54, "B3LYP-D4_bonds_to_the_centre_Å": {"H₂O": [2.125, 2.137, 2.139, 2.141, 2.162, 2.184]}, "ωB97M-V_chemical_potential_less_that_with_no_outer_waters_kJ_per_mol": -15.3}, {"hydrogen_bonds_given_to_the_outer_waters": 11, "hydrogen_bonds_taken_from_them": 4, "ωB97M-V_charge_on_them_e": 0.56, "B3LYP-D4_bonds_to_the_centre_Å": {"H₂O": [2.119, 2.123, 2.126, 2.138, 2.162, 2.198]}, "ωB97M-V_chemical_potential_less_that_with_no_outer_waters_kJ_per_mol": -17.9}]}, {"species": "H₂PO₂⁻", "spin": "singlet", "ωB97M-V_most_negative_donor's_charge_e": -1.17, "ωB97M-V_levels_eV": {"highest filled": -9.719, "lowest empty": 1.41}, "ωB97M-V_dipole_D": 4.06, "ωB97M-V_SMD_solvation_energy_kJ_per_mol": -283.7, "CCSD_T1_diagnostic": 0.017, "B3LYP-D4_zero_point_energy_kJ_per_mol": 67.7, "symmetry_number": 2, "searched": {"relaxations by the learned potential": 132, "constitutions ranked by DFT": 1, "forms that DFT began to relax": 1}, "its_clusters_with_outer_waters": [{"hydrogen_bonds_given_to_the_outer_waters": 0, "hydrogen_bonds_taken_from_them": 6, "ωB97M-V_charge_on_them_e": -0.4, "ωB97M-V_chemical_potential_less_that_with_no_outer_waters_kJ_per_mol": -8.1}, {"hydrogen_bonds_given_to_the_outer_waters": 0, "hydrogen_bonds_taken_from_them": 6, "ωB97M-V_charge_on_them_e": -0.4, "ωB97M-V_chemical_potential_less_that_with_no_outer_waters_kJ_per_mol": -12.8}, {"hydrogen_bonds_given_to_the_outer_waters": 0, "hydrogen_bonds_taken_from_them": 6, "ωB97M-V_charge_on_them_e": -0.41, "ωB97M-V_chemical_potential_less_that_with_no_outer_waters_kJ_per_mol": -16.1}]}, {"species": "[Zn(H₂PO₂)(H₂O)₅]⁺", "spin": "singlet", "coordination_number": 6, "shape": "octahedral", "opposite_each_other": ["H₂O and H₂O", "H₂O and H₂O", "H₂O and O of H₂PO₂"], "bonds_to_the_centre": [{"donor": "O of H₂PO₂", "B3LYP-D4_lengths_Å": [2.039], "ωB97M-V_bond_orders": [0.15]}, {"donor": "H₂O", "B3LYP-D4_lengths_Å": [2.132, 2.144, 2.149, 2.154, 2.163], "ωB97M-V_bond_orders": [0.12, 0.1, 0.11, 0.1, 0.1]}], "ωB97M-V_charges_e": {"Zn": 1.57, "H₂PO₂": -0.8, "H₂O, on average": 0.05}, "most_positive_proton": {"on": "O", "ωB97M-V_charge_e": 0.434, "B3LYP-D4_bond_length_Å": 0.971}, "ωB97M-V_levels_eV": {"highest filled": -10.393, "lowest empty": 0.421}, "ωB97M-V_dipole_D": 14.6, "ωB97M-V_SMD_solvation_energy_kJ_per_mol": -355.6, "CCSD_T1_diagnostic": 0.0114, "B3LYP-D4_zero_point_energy_kJ_per_mol": 392.9, "symmetry_number": 4, "searched": {"relaxations by the learned potential": 176, "constitutions ranked by DFT": 13, "forms that DFT began to relax": 9}, "other_forms": [{"form": "[Zn(H₂PO₂)(H₂O)₄]⁺", "spin": "singlet", "shape": "trigonal bipyramidal", "donors": {"O of H₂PO₂": 1, "H₂O": 4}, "free_energy_above_it_with_no_outer_waters_kJ_per_mol": {"ωB97M-V": 8.6, "PBE0-D3(BJ)": 5.3, "r²SCAN-D4": 11.8, "LC-ωPBE-D3(BJ)": 3.2}}], "B3LYP-D4_harmonic_wavenumbers_cm⁻¹": "78i 32i 22 51 71 88 92 96 117 127 129 131 138 144 152 213 220 242 287 303 312 335 378 394 397 414 426 469 519 535 546 561 589 797 905 912 1022 1087 1120 1172 1571 1576 1580 1582 1592 2425 2438 3191 3749 3750 3753 3753 3800 3824 3824 3829 3830", "B3LYP-D4_atoms_Å": "Zn 0.000 0.000 0.000; O 1.364 0.840 1.261; P 1.122 1.857 2.376; O -0.297 1.958 2.895; H 2.005 1.548 3.429; H 1.553 3.120 1.923; O -0.457 1.897 -0.932; O -1.675 0.366 1.267; O -1.308 -1.059 -1.337; O 1.502 -0.277 -1.505; O 0.351 -1.921 0.909; H -1.309 0.964 1.978; H -0.271 1.932 -1.884; H -1.388 2.157 -0.843; H -1.977 -0.436 1.722; H -1.166 -0.855 -2.276; H -2.247 -0.871 -1.177; H 1.592 -1.189 -1.828; H 2.387 -0.027 -1.194; H 0.342 -2.673 0.294; H 1.205 -1.972 1.367", "its_clusters_with_outer_waters": [{"hydrogen_bonds_given_to_the_outer_waters": 9, "hydrogen_bonds_taken_from_them": 8, "ωB97M-V_charge_on_them_e": 0.14, "B3LYP-D4_bonds_to_the_centre_Å": {"O of H₂PO₂": [2.128], "H₂O": [2.121, 2.125, 2.143, 2.164, 2.186]}, "ωB97M-V_chemical_potential_less_that_with_no_outer_waters_kJ_per_mol": -9.9}], "the_first_cluster's_B3LYP-D4_atoms_Å": "Zn 0.000 0.000 0.000; O 0.970 0.876 1.680; P 0.368 1.925 2.623; O -1.119 1.780 2.907; H 1.092 1.874 3.825; H 0.619 3.201 2.091; O -0.686 1.915 -0.614; O -1.791 -0.247 1.190; O -0.960 -0.913 -1.739; O 1.678 0.338 -1.290; O 0.596 -1.964 0.533; H -1.740 0.438 1.897; H -0.827 1.973 -1.575; H -1.480 2.302 -0.162; H -1.764 -1.126 1.647; H -0.835 -0.277 -2.481; H -1.932 -0.990 -1.581; H 2.153 -0.490 -1.555; H 2.362 0.843 -0.781; H 0.831 -2.536 -0.230; H 1.324 -1.966 1.201; O 4.240 -1.374 0.666; H 3.593 -1.582 1.368; H 3.820 -1.673 -0.168; O 3.054 -1.946 -1.851; H 3.598 -1.977 -2.652; H 2.286 -2.541 -2.014; O 0.028 -2.260 4.246; H -0.596 -2.613 3.571; H 0.121 -2.961 4.909; O 0.628 -3.153 -1.940; H -0.064 -2.459 -2.049; H 0.210 -4.005 -2.133; O -3.657 -3.585 0.490; H -3.479 -4.286 -0.155; H -3.690 -2.752 -0.036; O -3.499 -1.096 -0.752; H -4.262 -0.583 -1.058; H -3.116 -0.601 0.008; O -1.529 -2.810 2.049; H -0.774 -2.748 1.422; H -2.275 -3.212 1.541; O 2.175 -1.416 2.660; H 1.823 -0.521 2.449; H 1.524 -1.784 3.300; O 3.488 1.326 0.504; H 3.879 0.424 0.579; H 2.699 1.280 1.084; O -0.063 1.139 -3.317; H 0.179 1.195 -4.254; H 0.771 0.987 -2.823; O -1.545 -0.021 5.046; H -1.434 0.614 4.308; H -0.981 -0.785 4.803; O -2.628 2.994 0.932; H -2.198 2.620 1.737; H -3.495 2.562 0.889"}], "run_times": ["a search by a learned potential (OrbMol-v2, with a cheap continuum), with single points by B3LYP-D4 in C-PCM water in PySCF, 3 runs (3 to 22 atoms): 18 to 226 s each on 8 vCPUs (AMD EPYC, Intel Xeon).", "relaxation of the likeliest forms by B3LYP-D4 in C-PCM water, in PySCF, 2 runs (19 to 21 atoms): 390 to 412 s each on 8 vCPUs (AMD EPYC).", "a search by a learned potential (OrbMol-v2, with a cheap continuum), with single points and forces by B3LYP-D4 in C-PCM water in PySCF, 2 runs (19 to 21 atoms): 164 to 422 s each on 8 vCPUs (AMD EPYC).", "relaxation of the likeliest forms by B3LYP-D4 in C-PCM water, in PySCF, 2 runs (3 to 5 atoms): 17 to 26 s each on 4 vCPUs (AMD EPYC).", "vibrations by B3LYP-D4 in C-PCM water, in PySCF, 2 runs (3 to 5 atoms): 5 to 21 s each on 4 vCPUs (AMD EPYC).", "def2-TZVPD single points in PySCF, in four functionals in SMD water, and in ωB97M-V also in C-PCM and a vacuum, 9 runs (3 to 21 atoms): 11 to 614 s each on 4 vCPUs (AMD EPYC).", "vibrations by B3LYP-D4 in C-PCM water, in PySCF, 4 runs (16 to 21 atoms): 155 to 434 s each on 16 vCPUs (AMD EPYC, Intel Xeon).", "a search of outer waters by a learned potential (OrbMol-v2, with a cheap continuum), 7 runs (41 to 57 atoms): 505 to 1,092 s each on 32 vCPUs (AMD EPYC).", "relaxation with outer waters by B3LYP-D4 in C-PCM water, in PySCF, 7 runs (41 to 57 atoms): 329 to 1,190 s each on 16 vCPUs (AMD EPYC, Intel Xeon).", "vibrations with outer waters by B3LYP-D4 in C-PCM water, in PySCF, 12 runs (41 to 57 atoms): 1,113 to 2,816 s each on 32 vCPUs (AMD EPYC, Intel Xeon).", "def2-TZVPD single points in PySCF, in three functionals in SMD water, 3 runs (55 atoms): 1,024 to 1,275 s each on 16 vCPUs (AMD EPYC, Intel Xeon).", "def2-TZVPD single points in PySCF, in three functionals in SMD water, 3 runs (41 atoms): 666 to 893 s each on 8 vCPUs (AMD EPYC, Intel Xeon).", "def2-TZVPD single points in PySCF, in three functionals in SMD water (57 atoms): 817 s on 32 vCPUs (AMD EPYC)."]}